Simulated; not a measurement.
{"property": "hyperfine couplings of a paramagnetic defect, as ESR and ENDOR would see them", "host": "rutile SnO₂", "formula": "SnO2", "defect": "Zn on a site of Sn next to Zn on a site of Sn", "symbol": "Zn_Sn–Zn_Sn", "charge": -3, "spin_S": "1/2", "method": "Every coupling is calculated by DFT, and not measured, in the plane-wave PAW program VASP 6.6.1 (a patched build), with the tensors as in Szász, Hornos, Marsman and Gali (Phys. Rev. B 88, 075202). Each is under its method's name: the screened hybrid HSE06; DD-PBE0, an unscreened hybrid with a share of 1/ε∞ = 0.243 of exact exchange (with ε∞ from r²SCAN in our DFT code); the meta-GGA r²SCAN; or the GGA PBEsol. With less exact exchange a trapped carrier tends to spread further. The cell has 120 sites, on r²SCAN's lattice from our DFT code, with the Γ point alone, a cutoff of 400 eV and the PAW files O, Sn_d_GW and Zn_GW. The starting structure and the spin came from an earlier search over sites, shapes and spins, in r²SCAN and HSE06 in our DFT code. HSE06 relaxed it at that spin, aiming at forces under 0.05 eV/Å. Each method was then made self-consistent at that one structure and spin, from HSE06's orbitals. The contact term includes VASP's perturbative term for the core's polarisation at O, which VASP finds with a GGA's potential in every method. It leaves out the frozen core's polarisation at Sn and Zn. The calculation is scalar-relativistic, with no spin–orbit coupling, and so has no g shift and no orbital term. It has no vibrations either. Nuclear spins, moments and abundances are from EasySpin's table, after Stone (IAEA INDC(NDS)-0658 and 0650). For Zn the quadrupole moment is from Stone's later table (INDC(NDS)-0833).", "lab_check": "For nuclei other than transition-metal guests' own, the method passed its check against 73 measured couplings of 45 centres: HSE06's median error in a coupling's size was 7%, with 65 within 30%. DD-PBE0's was 7%, r²SCAN's 10% and PBEsol's 19%. HSE06's median error in 16 measured quadrupole couplings' sizes was 8%, and 58 of 71 centres had the point group of their source's model. Signs weren't checked, and many of the measured values were read from abstracts or from others' tables. Another 8 measured centres have no finished calculation.", "known_error": "In tests in HSE06 on a few centres, the largest coupling of the atom with the most spin changed by up to 7% in a cell twice as large (5 centres, in SiC, AlN, Si₃N₄ and HfO₂), by up to 3% with a higher cutoff and finer grids (9 centres), and by under 1% when relaxed further (10). In the first two of those tests, weaker couplings changed by up to 11% and 6%. All of those were at the Γ point. For five more centres in smaller cells of InGaZnO₄, In₂O₃ and ZnO, three of them at a mean-value point, the higher cutoff and finer grids changed none by over 4%. In narrower gaps the spin reaches further, and the errors are larger: for Se⁺ in Si, in PBEsol, 512 sites on a mesh changed the nearest Si's coupling by about 20%, and a weaker one by over a factor of two. Each PAW file was tested on a few small radicals or free ions, against all-electron X2C in PySCF in the same functional, with the coupling's operator by our own code. Each isotope below has VASP's error in a for the worst test with s-like spin, and for the worst with pure p or d spin, whose a comes from polarisation alone, where there was such a test. Those errors are percentages of the all-electron HSE06 value, and a positive one lies on the side away from zero. With p or d spin, much of r²SCAN's and PBEsol's difference from HSE06 in a is this error in the core's treatment, so b and the atoms' spins compare the functionals more fairly. The field gradients weren't tested in that way. Quadrupole couplings of B, Zn, Ga, Ge and In may be somewhat off. Searching 61 defects again, with three times the random moves, found a lower state at 7 of their 183 stable charges (4%).", "definitions": "Couplings are for H = S·A·I, with the state's whole spin S, and include the sign of the isotope's magnetic moment. The isotropic part a is the contact term. The axial part b is half of the dipolar principal value of largest size, so an axial tensor has a + 2b along its axis and a − b across it. At g = 2, 28.0 MHz splits a line by 1 mT. Vzz is the electric field gradient's principal value of largest size, and η is |Vxx − Vyy|/|Vzz|. In the methods other than HSE06, b and Vzz are from the principal values whose axes lie nearest to HSE06's. An atom's spin is the net spin, in electrons, of all the space that is nearer to it than to any other atom, so a vacancy's is shared among its neighbours. The parts by angular momentum are those within its PAW sphere, which misses much of a diffuse orbital and can take in some of a neighbour's. Places are in Å from the defect's middle. They and the axes are in the Cartesian frame of the primitive cell below. A small v is a vacancy.", "notes": ["In PBEsol the spin has clearly less symmetry than the point group given, so the values there are means over unlike nuclei or directions.", "In PBEsol the spin on its main atom has another shape than in HSE06, so the electronic state there is probably another one."], "structure_in_HSE06": {"in_words": "One Zn lies on a 6-fold site of Sn, with 6 O at 2.05 to 2.21 Å. One Zn lies on a 6-fold site of Sn, with 6 O at 2.01 to 2.15 Å. Those two atoms are 3.92 Å apart.", "atoms_as_element_x_y_z_spin": ["Zn -1.25 1.26 -0.82 0.00", "Zn 1.25 -1.26 0.82 0.00", "O 2.66 -2.70 0.83 0.00", "O -2.15 2.17 -2.43 0.00", "O 0.29 2.68 -0.76 0.01", "O 0.24 -2.13 -0.80 0.01", "O 2.12 -0.26 -0.80 0.01", "O -2.68 -0.28 -0.76 0.01", "O -0.28 0.29 -2.42 0.00", "O -2.14 2.15 0.88 0.00", "O 0.22 -2.12 2.47 0.01", "O 2.11 -0.24 2.47 0.01", "O -0.26 0.26 0.88 0.95"]}, "spin_on_all_atoms_by_element": {"HSE06": {"O": 1.01, "Sn": -0.01, "Zn": 0.0}, "DD-PBE0": {"O": 1.01, "Sn": -0.01, "Zn": 0.0}, "r²SCAN": {"O": 1.01, "Sn": -0.01, "Zn": 0.0}, "PBEsol": {"O": 0.93, "Sn": -0.01, "Zn": 0.08}}, "isotopes": {"⁶⁷Zn": {"I": "5/2", "γ/2π_MHz/T": 2.669, "Q_barn": 0.122, "natural_abundance_percent": 4.1, "tests_on_radicals": {"with s-like spin": {"all_electron_a_in_HSE06_MHz": 577, "VASP's_error_percent": {"HSE06": -2, "r²SCAN": -1, "PBEsol": 0}}, "VASP's_error_in_b_in_HSE06_percent": 3}}, "¹⁷O": {"I": "5/2", "γ/2π_MHz/T": -5.774, "Q_barn": -0.0256, "natural_abundance_percent": 0.038, "tests_on_radicals": {"with s-like spin": {"all_electron_a_in_HSE06_MHz": -275, "VASP's_error_percent": {"HSE06": 3, "r²SCAN": 15, "PBEsol": 6}}, "with pure p spin": {"all_electron_a_in_HSE06_MHz": -58.8, "VASP's_error_percent": {"HSE06": 5, "r²SCAN": 69, "PBEsol": 19}}, "VASP's_error_in_b_in_HSE06_percent": 2}}, "¹¹⁹Sn": {"I": "1/2", "γ/2π_MHz/T": -15.966, "natural_abundance_percent": 8.59, "tests_on_radicals": {"with s-like spin": {"all_electron_a_in_HSE06_MHz": -4108, "VASP's_error_percent": {"HSE06": -2, "r²SCAN": -3, "PBEsol": 4}}, "with pure p spin": {"all_electron_a_in_HSE06_MHz": -1134, "VASP's_error_percent": {"HSE06": -9, "r²SCAN": -22, "PBEsol": 8}}, "VASP's_error_in_b_in_HSE06_percent": 0}}}, "about_the_shells": "No symmetry was imposed on the runs. The approximate point group has those of the crystal's operations that keep the nearby atoms within 0.07 Å (0.2 Å in a flexible network, if its bonds match), and the main spins and their couplings within 15%, in HSE06 or on a mesh if one was run. Spins and tensors are averaged over it, since the supercell and its k-point often have less symmetry than the defect. Where they split like nuclei by more than that, the group found is too low. A shell is the nuclei of one element that lie about as far from the defect's middle and whose principal values match within about 5% of the largest, by symmetry or by chance. Its values are their mean, and its place, neighbours and axis are those of one of them. Only the defect's own atoms, those with the most spin and the most strongly coupled are given, and none that lies nearly as close to the defect's image in the next cell. The values are for one frozen structure, whose spin can be gathered on fewer atoms than ESR finds. A real centre that hops or tunnels between like distortions shows their average, and one on another of the host's sites may differ.", "approximate_point_group": "Cs", "shells": [{"nucleus": "⁶⁷Zn", "count": 1, "role": "the defect's own", "place_Å": "1.25 -1.26 0.82", "from_the_nearest_atom_with_the_most_spin_Å": 2.15, "neighbours": "6 O at 2.01 to 2.15 Å", "spin_on_each_atom": {"HSE06": -0.002, "DD-PBE0": -0.002, "r²SCAN": 0.0, "PBEsol": 0.037}, "spin_in_its_sphere_in_HSE06": {"s": -0.002, "p": -0.003, "d": 0.003}, "isotropic_a_MHz": {"HSE06": -8.43, "DD-PBE0": -8.39, "r²SCAN": -9.31, "PBEsol": -13.7}, "axial_b_MHz": {"HSE06": -0.43, "DD-PBE0": -0.44, "r²SCAN": -0.58, "PBEsol": -2.0}, "principal_values_in_HSE06_MHz": [-9.3, -8.07, -7.92], "axis_of_b_in_HSE06": "0.00 0.00 1.00", "quadrupole_coupling_eQVzz/h_MHz": {"HSE06": 7.15, "DD-PBE0": 7.16, "r²SCAN": 7.09, "PBEsol": 3.07}, "η_in_HSE06": 0.23}, {"nucleus": "⁶⁷Zn", "count": 1, "role": "the defect's own", "place_Å": "-1.25 1.26 -0.82", "from_the_nearest_atom_with_the_most_spin_Å": 2.21, "neighbours": "6 O at 2.05 to 2.21 Å", "spin_on_each_atom": {"HSE06": -0.003, "DD-PBE0": -0.002, "r²SCAN": 0.0, "PBEsol": 0.039}, "spin_in_its_sphere_in_HSE06": {"s": -0.002, "p": -0.003, "d": 0.002}, "isotropic_a_MHz": {"HSE06": -7.74, "DD-PBE0": -7.68, "r²SCAN": -8.73, "PBEsol": -15.2}, "axial_b_MHz": {"HSE06": -0.32, "DD-PBE0": -0.33, "r²SCAN": -0.49, "PBEsol": -1.85}, "principal_values_in_HSE06_MHz": [-8.38, -7.45, -7.38], "axis_of_b_in_HSE06": "0.59 -0.59 -0.54", "quadrupole_coupling_eQVzz/h_MHz": {"HSE06": 7.04, "DD-PBE0": 7.05, "r²SCAN": 6.68, "PBEsol": 10.8}, "η_in_HSE06": 0.4}, {"nucleus": "¹⁷O", "count": 1, "role": "the one with the most spin in HSE06", "place_Å": "-0.26 0.26 0.88", "neighbours": "1 Sn at 2.10 Å and 2 Zn at 2.15 to 2.21 Å", "spin_on_each_atom": {"HSE06": 0.946, "DD-PBE0": 0.945, "r²SCAN": 0.884, "PBEsol": 0.619}, "spin_in_its_sphere_in_HSE06": {"s": 0.013, "p": 0.739}, "isotropic_a_MHz": {"HSE06": -48.2, "DD-PBE0": -48.2, "r²SCAN": -102, "PBEsol": -23.1}, "core's_part_of_a_in_HSE06_MHz": 117, "axial_b_MHz": {"HSE06": -136, "DD-PBE0": -136, "r²SCAN": -125, "PBEsol": -32.2}, "principal_values_in_HSE06_MHz": [-319, 89.1, 85.9], "axis_of_b_in_HSE06": "0.71 0.71 0.00", "quadrupole_coupling_eQVzz/h_MHz": {"HSE06": -14.7, "DD-PBE0": -14.7, "r²SCAN": -13.0, "PBEsol": 0.61}, "η_in_HSE06": 0.34}, {"nucleus": "¹¹⁹Sn", "count": 1, "place_Å": "-1.25 1.26 2.44", "from_the_nearest_atom_with_the_most_spin_Å": 2.1, "neighbours": "6 O at 2.00 to 2.10 Å", "spin_on_each_atom": {"HSE06": -0.007, "DD-PBE0": -0.006, "r²SCAN": -0.007, "PBEsol": -0.006}, "spin_in_its_sphere_in_HSE06": {"s": -0.005, "p": -0.008, "d": -0.001, "f": 0.002}, "isotropic_a_MHz": {"HSE06": 226, "DD-PBE0": 224, "r²SCAN": 238, "PBEsol": 256}, "axial_b_MHz": {"HSE06": 8.79, "DD-PBE0": 8.71, "r²SCAN": 8.6, "PBEsol": 6.45}, "principal_values_in_HSE06_MHz": [243, 219, 215], "axis_of_b_in_HSE06": "-0.56 0.56 0.60"}, {"nucleus": "¹¹⁹Sn", "count": 1, "place_Å": "-3.56 3.55 0.83", "from_the_nearest_atom_with_the_most_spin_Å": 4.66, "neighbours": "6 O at 2.00 to 2.08 Å", "spin_on_each_atom": {"HSE06": -0.001, "DD-PBE0": -0.001, "r²SCAN": -0.001, "PBEsol": 0.001}, "spin_in_its_sphere_in_HSE06": {"s": -0.001}, "isotropic_a_MHz": {"HSE06": 27.0, "DD-PBE0": 26.8, "r²SCAN": 37.1, "PBEsol": 14.4}, "axial_b_MHz": {"HSE06": 0.55, "DD-PBE0": 0.55, "r²SCAN": 0.48, "PBEsol": -2.9}, "principal_values_in_HSE06_MHz": [28.1, 26.5, 26.4], "axis_of_b_in_HSE06": "0.71 -0.71 -0.01"}, {"nucleus": "¹¹⁹Sn", "count": 1, "place_Å": "1.15 -1.16 3.97", "from_the_nearest_atom_with_the_most_spin_Å": 3.69, "neighbours": "6 O at 2.01 to 2.10 Å", "spin_on_each_atom": {"HSE06": 0.0, "DD-PBE0": 0.0, "r²SCAN": 0.0, "PBEsol": 0.0}, "isotropic_a_MHz": {"HSE06": 9.95, "DD-PBE0": 9.98, "r²SCAN": 19.1, "PBEsol": 29.4}, "axial_b_MHz": {"HSE06": -0.46, "DD-PBE0": -0.45, "r²SCAN": -0.41, "PBEsol": -0.65}, "principal_values_in_HSE06_MHz": [10.6, 10.2, 9.04], "axis_of_b_in_HSE06": "0.41 -0.41 0.81"}, {"nucleus": "¹¹⁹Sn", "count": 2, "place_Å": "1.20 3.59 4.03", "from_the_nearest_atom_with_the_most_spin_Å": 4.81, "neighbours": "6 O at 2.05 to 2.07 Å", "spin_on_each_atom": {"HSE06": 0.0, "DD-PBE0": 0.0, "r²SCAN": 0.0, "PBEsol": 0.0}, "isotropic_a_MHz": {"HSE06": 8.05, "DD-PBE0": 7.95, "r²SCAN": 14.5, "PBEsol": 19.8}, "axial_b_MHz": {"HSE06": -0.77, "DD-PBE0": -0.78, "r²SCAN": -0.76, "PBEsol": -0.38}, "principal_values_in_HSE06_MHz": [8.86, 8.79, 6.51], "axis_of_b_in_HSE06": "0.47 0.54 0.69"}, {"nucleus": "¹¹⁹Sn", "count": 2, "place_Å": "1.16 3.56 -2.35", "from_the_nearest_atom_with_the_most_spin_Å": 4.84, "neighbours": "6 O at 2.02 to 2.09 Å", "spin_on_each_atom": {"HSE06": 0.0, "DD-PBE0": 0.0, "r²SCAN": 0.0, "PBEsol": 0.0}, "isotropic_a_MHz": {"HSE06": 7.32, "DD-PBE0": 7.24, "r²SCAN": 15.3, "PBEsol": 19.2}, "axial_b_MHz": {"HSE06": -0.75, "DD-PBE0": -0.76, "r²SCAN": -0.79, "PBEsol": -0.88}, "principal_values_in_HSE06_MHz": [8.1, 8.04, 5.82], "axis_of_b_in_HSE06": "-0.47 -0.49 0.73"}], "agreement_between_methods": {"about": "Each is against HSE06. The overlap is 1 − Σ|s − s′|/Σ(|s| + |s′|) over all atoms, and is 1 where their spins are the same. The counts and the mean are over the shells above that have a principal value of 5 MHz or more in HSE06, and the mean is of the changes' sizes, in the principal value whose axis lies nearest to that of HSE06's largest. DD-PBE0 has nearly HSE06's share of exact exchange in this host, so their agreement is little test.", "DD-PBE0": {"overlap_of_the_atoms'_spins": 1.0, "shells_with_the_same_sign_of_a": "8 of 8", "same_strongest_shell": true, "mean_change_in_the_largest_principal_value_percent": 1}, "r²SCAN": {"overlap_of_the_atoms'_spins": 0.94, "shells_with_the_same_sign_of_a": "8 of 8", "same_strongest_shell": true, "mean_change_in_the_largest_principal_value_percent": 42}, "PBEsol": {"overlap_of_the_atoms'_spins": 0.67, "shells_with_the_same_sign_of_a": "8 of 8", "same_strongest_shell": false, "mean_change_in_the_largest_principal_value_percent": 103}}, "host_crystal": {"space_group": "P4_2/mnm", "primitive_cell_Å": ["0.0000 0.0000 3.2007", "4.7596 0.0000 0.0000", "0.0000 4.7596 0.0000"], "supercell_matrix": [[-2, 2, -1], [2, -1, -2], [-2, -2, 1]], "nearest_image_Å": 12.4}, "run_times": ["a rough start in PBEsol or PBEsol+U, an HSE06 relaxation, and the couplings in HSE06 and then in the three other methods, in VASP (120 atoms): 5,677 s on 16 vCPUs (Intel Xeon)."]}